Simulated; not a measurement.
{"formula": "NdAlO3", "space_group": "Pm-3m", "property": "Seebeck coefficient against doping and temperature", "of": {"carriers": "electrons"}, "method": {"name": "Boltzmann equation at a constant relaxation time, on HSE06's bands without spin–orbit coupling, as our own script fitted them to its levels and r²SCAN's", "program": "Our DFT code and BoltzTraP2 26.3.1", "known_error": "In our only tests with gaps over 1 eV in r²SCAN, on three oxides and TiCoSb, whose gaps reach 2.2 eV, it fell short of all 14 measured coefficients, typically by a third. Those tests were with spin–orbit coupling."}, "notes": ["BoltzTraP2 interpolated the bands from 92 k-points that symmetry leaves distinct, and misses further points near the edges by about 1 meV.", "Each mass is that of one parabolic band with as many electrons and the same conductivity or Seebeck coefficient.", "While one sign of carrier conducts, the coefficient depends on how the relaxation time changes with energy, and not on its length. The second set of values has scattering in proportion to the density of states, which in doped crystals missed measurements by more, nearly always falling short, and sometimes had the wrong sign.", "The highest power factor is sought among the dopings of 10¹⁷ to 10²¹ per cm³ that give the coefficient the carriers' own sign, and leave the Fermi level within 0.5 eV of the gap.", "Doping only moves the Fermi level in the static crystal's bands, which is crude at 10²¹ per cm³. Phonon drag and polarons are left out, and whether the crystal can be so doped or so heated isn't calculated.", "The remaining notes are on the crystal's structure and ground state.", "A real form can lie above another if it is made at high pressure or temperature. DFT can also misrank two forms, as r²SCAN puts rutile above anatase, and hcp Co above bcc.", "Nd is calculated as trivalent, with its 4f electrons held in the core, so their moment and levels are left out. Its PAW file is pslibrary's, regenerated with an added f projector that was set by agreement with VASP.", "The gap in r²SCAN is usually too narrow, but the 4f levels that are left out, above all Pr's and Tb's, can really lie inside a wide gap, and make the real one narrower still."], "caution": "Some of these results are doubtful; see the notes after them.", "structure": {"cell": {"a": 3.746}, "sites": [["Nd", "1a", 0, 0, 0], ["Al", "1b", 0.5, 0.5, 0.5], ["O", "3c", 0, 0.5, 0.5]], "relaxed_in": "r²SCAN", "starting_structure": "a calculated one from the Materials Project"}, "values": {"net_doping_per_cm3": [1e+18, 1e+19, 1e+20, 1e+21], "seebeck_coefficient_microvolt_per_K": {"300 K": [-437, -244, -86, null], "600 K": [-528, -331, -150, null], "900 K": [-581, -384, -196, -62]}, "seebeck_coefficient_with_scattering_by_density_of_states_microvolt_per_K": {"300 K": [-388, -199, -58, null], "600 K": [-479, -284, -110, null], "900 K": [-531, -334, -150, -32]}, "conductivity_over_relaxation_time_1e18_per_ohm_m_s": {"300 K": [0.069, 0.69, 6.7, null], "600 K": [0.067, 0.67, 6.5, null], "900 K": [0.065, 0.65, 6.4, 56]}, "fermi_level_above_the_conduction_band_bottom_eV": {"300 K": [-0.07, 0.0, 0.11, null], "600 K": [-0.19, -0.06, 0.1, null], "900 K": [-0.33, -0.15, 0.06, 0.49]}, "conductivity_mass_in_electron_masses": {"300 K": [0.41, 0.41, 0.42, null], "600 K": [0.42, 0.42, 0.43, null], "900 K": [0.43, 0.43, 0.44, 0.51]}, "seebeck_mass_in_electron_masses": {"300 K": [0.65, 0.65, 0.65, null], "600 K": [0.65, 0.65, 0.66, null], "900 K": [0.66, 0.66, 0.66, 0.7]}, "highest_power_factor_over_relaxation_time_1e10_W_per_m_K2_s": {"300 K": 5.4, "600 K": 15, "900 K": 27}, "doping_at_that_power_factor_per_cm3": {"300 K": 5e+19, "600 K": 1e+20, "900 K": 2e+20}, "seebeck_coefficient_at_that_power_factor_microvolt_per_K": {"300 K": -130, "600 K": -135, "900 K": -134}, "gap_of_these_bands_eV": 4.33}, "ground_state": {"method": "r²SCAN", "program": "our DFT code", "energy_above_hull_meV_per_atom": 21, "magnetic_order_without_4f_moments": "none"}, "notes_on_the_results": {"notes": ["The bands are r²SCAN's, corrected by a fit to HSE06's own levels at 58 k-points. Near the edges the fit misses a point that is left out of it by about 1 meV, on average.", "The bands have a gap of 4.33 eV, against a gap of 3.39 eV in r²SCAN. The 4f electrons of Nd are held in the core. That leaves out their moments, which would scatter the carriers, and their levels, which may lie in the gap and trap them.", "Within 0.3 eV of their bottom, the conduction bands have minima at Γ (one valley, shared by 2 bands).", "These bands leave out spin–orbit coupling, which our DFT code can't give with the PAW files that we made to hold 4f in the core. It would change the coefficient wherever it splits or moves a band's edge, and may well split the electrons', which several bands share. In VASP's r²SCAN, the bands have a gap of 3.38 eV with it, and a gap of 3.40 eV without.", "A null Seebeck coefficient at one doping is where the Fermi level would lie over 0.5 eV beyond the gap, which wasn't calculated.", "The remaining notes are on the crystal's structure and ground state.", "The crystal lies 21 meV per atom above another structure of this formula, one from the Materials Project in space group R-3c."]}, "run_times": {"this_property": ["Our DFT code, r²SCAN single point with band energies, 4 runs (5 atoms, 256 k-points): from 5 s (bands at 17 k-points) to 10 s (bands at 75 k-points) on 4 vCPUs (Intel Xeon), summing to 26 s.", "Gaussian-process model of a hybrid's correction to the bands, 3 runs: 1 s each on 4 vCPUs (AMD EPYC), summing to 3 s.", "Our DFT code, HSE06 single point with band energies, 2 runs (5 atoms, 5×5×5 k-mesh, light settings): 32 s (bands at 20 k-points) and 49 s (bands at 28 k-points) on 16 vCPUs (Intel Xeon).", "BoltzTraP2, band interpolation and Boltzmann transport (5 atoms, 5 bands, 92 irreducible k-points): 6 s on 4 vCPUs (AMD EPYC).", "BoltzTraP2, band interpolation and search for valleys (5 atoms, 5 bands, 92 irreducible k-points): 3 s on 4 vCPUs (AMD EPYC).", "Together these used 24 vCPU-minutes."]}}